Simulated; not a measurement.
{"formula": "FePt8Cu2", "space_group": "C2/m", "property": "band gap", "method": {"name": "HSE06, without phonons or spin–orbit coupling", "program": "dft", "known_error": "In our tests HSE06 closed several narrow gaps, of up to 0.3 eV, and an optical one of 0.75 eV. A zero can also be false where the real crystal has a lower symmetry."}, "notes": ["The remaining notes are on the crystal's structure and ground state.", "r²SCAN puts the magnetic metals Cr, Fe and Co too low in energy beside many of their compounds, so one that has been made can seem unstable, most of all where that element is among its competing phases.", "r²SCAN can give a metal moments that are too large, or that the real one lacks, and can choose the wrong order."], "values": {"band_gap_eV": 0.0}, "structure": {"cell": {"a": 13.874, "b": 3.896, "c": 6.122, "beta": 105.86}, "sites": [["Fe", "2a", 0, 0, 0], ["Pt", "4i", 0.095, 0, 0.4473], ["Pt", "4i", 0.181, 0, 0.9152], ["Pt", "4i", 0.3631, 0, 0.815], ["Pt", "4i", 0.453, 0, 0.2728], ["Cu", "4i", 0.2736, 0, 0.3664]], "relaxed_in": "r²SCAN", "starting_structure": "a calculated one from the Alexandria database"}, "ground_state": {"method": "r²SCAN", "program": "dft", "energy_above_hull_meV_per_atom": 35, "band_gap_eV": 0.0, "band_gap_with_spin_orbit_eV": 0.0, "magnetic_order": "antiferromagnetic"}, "run_times": {"this_property": ["HSE06 single point with band energies (22 atoms, 60 k-points, bands at 10 k-points, spin-polarised): 2.6 min on 32 vCPUs (AMD EPYC).", "HSE06 single point (22 atoms, 60 k-points, spin-polarised): 3.5 min on 16 vCPUs (AMD EPYC).", "Together these used 2.3 vCPU-hours."]}}